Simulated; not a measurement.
{"formula": "V3Mn2Al2", "space_group": "R-3m", "property": "relaxed structure and formation energy", "method": {"name": "r²SCAN", "program": "dft", "known_error": "On magnetic metals in our tests, it missed measured formation enthalpies by 0.08 eV per atom and volumes by 2% on average. Its competing phases and elements may have used any of our builds. Put on one zero, their energies agreed within 0.13 meV per atom in nine of ten, but about one magnetic run in fifty ended in another state."}, "notes": ["A learned potential took the relaxation's first steps, and DFT finished it. No distortion of lower symmetry was looked for, except any that an order of spins or orbitals brings, so the crystal may be unstable against one.", "In our tests the cohesive energies of 22 transition metals missed by 0.4 eV per atom on average, and a compound carries its elements' errors in proportion.", "The states at the Fermi level are averaged over about 0.1 eV.", "A label such as V1 counts that element's sites, in the structure's order.", "The formation energy is relative to bcc V, antiferromagnetic δ-Mn (lower in r²SCAN than its usual form) and fcc Al.", "Our list of phases has no other structure of this formula, so none was compared.", "r²SCAN can give a metal moments that are too large, or that the real one lacks, and can choose the wrong order.", "r²SCAN's large moments on V made several metals' volumes over 5% too large in our tests."], "structure": {"cell": {"a": 4.261, "c": 18.21}, "sites": [["V", "3a", 0, 0, 0], ["V", "6c", 0, 0, 0.1487], ["Mn", "6c", 0, 0, 0.2856], ["Al", "6c", 0, 0, 0.4269]], "relaxed_in": "r²SCAN", "before_relaxation": {"source": "a calculated one from the Alexandria database", "space_group": "R-3m", "cell": {"a": 4.195, "c": 17.81}, "sites": [["V", "3a", 0, 0, 0], ["V", "6c", 0, 0, 0.1533], ["Mn", "6c", 0, 0, 0.2848], ["Al", "6c", 0, 0, 0.4237]]}}, "values": {"formation_energy_eV_per_atom": -0.323, "energy_above_hull_meV_per_atom": 11, "cohesive_energy_eV_per_atom": 4.27, "band_gap_eV": 0.0, "states_at_fermi_level_per_eV_per_atom": 0.22, "unenhanced_sommerfeld_coefficient_mJ_per_K2_per_mol_of_atoms": 0.52, "density_g_per_cm3": 5.51, "volume_Å3_per_atom": 13.64, "magnetic_order": "antiferromagnetic", "kind_of_order_is_decided_in_this_method": true, "net_moment_μB_per_formula_unit": 0.0, "dimensions_of_bonding": 3, "is_polar": false, "nearest_neighbours_Å": {"V–Mn": 2.49, "Mn–Al": 2.57}, "neighbours": {"V1": "6 Mn at 2.61 Å, 2 V at 2.71 Å and 6 Al at 2.99 Å", "V2": "4 Mn (1 at 2.49 and 3 at 3.07 Å), 4 V (3 at 2.55 and 1 at 2.71 Å) and 6 Al (3 at 2.66 and 3 at 2.97 Å)", "Mn": "7 V (1 at 2.49, 3 at 2.61 and 3 at 3.07 Å), 4 Al (1 at 2.57 and 3 at 2.60 Å) and 3 Mn at 3.01 Å", "Al": "4 Mn (1 at 2.57 and 3 at 2.60 Å), 9 V (3 at 2.66, 3 at 2.97 and 3 at 2.99 Å) and 1 Al at 2.66 Å"}, "lowest_mixture_of_other_formulas": [{"formula": "Mn2VAl", "space_group": "Fm-3m", "share_of_atoms": 0.571, "formation_energy_eV_per_atom": -0.359, "structure_is_from": "the Materials Project"}, {"formula": "V3Al", "space_group": "Fm-3m", "share_of_atoms": 0.286, "formation_energy_eV_per_atom": -0.278, "structure_is_from": "our own calculations"}, {"formula": "VAl", "space_group": "P2_1/m", "share_of_atoms": 0.143, "formation_energy_eV_per_atom": -0.351, "structure_is_from": "OQMD"}], "energy_above_that_mixture_meV_per_atom": 11}, "notes_on_the_results": {"notes": ["The hull is built from a list of measured and predicted phases of these elements, in the same method. Most of those were relaxed by a learned potential and then loosely by DFT, which in a few left the potential's cell as it was. Where a further search of such a phase's structure and magnetic order ended lower and lowers the hull, that result counts.", "The relaxed crystal is itself among the listed phases, one from Alexandria.", "It has no gap, as the valence and conduction bands overlap, by at least 0.55 eV."]}, "run_times": {"relaxation_and_ground_state": ["The learned potential PET-OMat, first guess at the structure, which DFT may not use (7 atoms): 10 s on 4 vCPUs (AMD EPYC).", "r²SCAN single point (7 atoms, 108 k-points, spin-polarised): 16 s on 4 vCPUs (AMD EPYC).", "r²SCAN relaxation, 3 runs (spin-polarised): from 12 s (14 atoms, 196 k-points, 7 steps) to 28 s (14 atoms, 200 k-points, 9 steps) on 16 vCPUs (AMD EPYC), summing to 56 s.", "r²SCAN relaxation (7 atoms, 392 k-points, 7 steps): 11 s on 4 vCPUs (AMD EPYC).", "r²SCAN single point, 6 runs (7 atoms, light settings): from 7 s (500 k-points) to 34 s (500 k-points, spin-polarised) on 4 vCPUs (AMD EPYC), summing to 87 s.", "r²SCAN single point, 9 runs (spin-polarised): from 10 s to 20 s (both of those: 14 atoms, 392 k-points, light settings) on 16 vCPUs (AMD EPYC), summing to 2.0 min.", "r²SCAN single point with band energies, 4 runs (14 atoms, 578 k-points, spin-polarised): from 17 s (bands at 43 k-points) to 52 s (bands at 439 k-points) on 16 vCPUs (AMD EPYC), summing to 1.9 min.", "Together these used 85 vCPU-minutes."]}}